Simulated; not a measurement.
{"formula": "Li3Cu4Ga2", "space_group": "P-3m1", "property": "relaxed structure and formation energy", "method": {"name": "r²SCAN", "program": "dft", "known_error": "On alloys and other crystals with few anions or none in our tests, it missed measured formation enthalpies by 0.05 eV per atom and volumes by 1.5% on average. Its competing phases and elements may have used any of our builds. Put on one zero, their energies agreed within 0.13 meV per atom in nine of ten, but about one magnetic run in fifty ended in another state."}, "notes": ["A learned potential took the relaxation's first steps, and DFT finished it. No distortion of lower symmetry was looked for, except any that an order of spins or orbitals brings, so the crystal may be unstable against one.", "The hull is built from a list of measured and predicted phases of these elements, in the same method. Most of those were relaxed by a learned potential and then loosely by DFT, which in a few left the potential's cell as it was.", "In our tests the cohesive energies of 22 transition metals missed by 0.4 eV per atom on average, and a compound carries its elements' errors in proportion.", "The states at the Fermi level are averaged over about 0.1 eV.", "A label such as Li1 counts that element's sites, in the structure's order.", "The formation energy is relative to bcc Li, fcc Cu and α-Ga.", "Our list of phases has no other structure of this formula, so none was compared."], "structure": {"cell": {"a": 4.119, "c": 7.686}, "sites": [["Li", "1a", 0, 0, 0], ["Li", "2d", "1/3", "2/3", 0.4397], ["Cu", "2c", 0, 0, 0.3296], ["Cu", "2d", "1/3", "2/3", 0.1123], ["Ga", "2d", "1/3", "2/3", 0.7845]], "relaxed_in": "r²SCAN", "before_relaxation": {"source": "a calculated one from the Alexandria database", "space_group": "P-3m1", "cell": {"a": 4.168, "c": 7.777}, "sites": [["Li", "1a", 0, 0, 0], ["Li", "2d", "1/3", "2/3", 0.4381], ["Cu", "2c", 0, 0, 0.3332], ["Cu", "2d", "1/3", "2/3", 0.1077], ["Ga", "2d", "1/3", "2/3", 0.7819]]}}, "values": {"formation_energy_eV_per_atom": -0.185, "energy_above_hull_meV_per_atom": 24, "cohesive_energy_eV_per_atom": 3.07, "band_gap_eV": 0.0, "states_at_fermi_level_per_eV_per_atom": 0.28, "unenhanced_sommerfeld_coefficient_mJ_per_K2_per_mol_of_atoms": 0.66, "density_g_per_cm3": 6.09, "volume_Å3_per_atom": 12.55, "magnetic_order": "none", "dimensions_of_bonding": 3, "is_polar": false, "nearest_neighbours_Å": {"Cu–Ga": 2.51, "Li–Cu": 2.52}, "neighbours": {"Li1": "8 Cu at 2.53 Å and 6 Ga at 2.90 Å", "Li2": "7 Cu (4 at 2.52 and 3 at 2.97 Å), 3 Li at 2.55 Å and 4 Ga (1 at 2.65 and 3 at 2.94 Å)", "Cu1": "7 Li (3 at 2.52, 1 at 2.53 and 3 at 2.97 Å), 3 Ga at 2.53 Å and 4 Cu (1 at 2.62 and 3 at 2.91 Å)", "Cu2": "4 Ga (3 at 2.51 and 1 at 2.52 Å), 4 Li (1 at 2.52 and 3 at 2.53 Å) and 6 Cu (3 at 2.91 and 3 at 2.94 Å)", "Ga": "7 Cu (3 at 2.51, 1 at 2.52 and 3 at 2.53 Å) and 7 Li (1 at 2.65, 3 at 2.90 and 3 at 2.94 Å)"}, "lowest_mixture_of_other_formulas": [{"formula": "Li3CuGa2", "space_group": "I4_1/amd", "share_of_atoms": 0.667, "formation_energy_eV_per_atom": -0.313, "structure_is_by_analogy": true}, {"formula": "Cu", "share_of_atoms": 0.333}], "energy_above_that_mixture_meV_per_atom": 24}, "notes_on_the_results": {"notes": ["The relaxed crystal is itself among the listed phases, one from Alexandria.", "No lower state came from starting with parallel spins."]}, "run_times": {"relaxation_and_ground_state": ["The learned potential PET-MAD, first guess at the structure, which DFT may not use (9 atoms): 20 s on 4 vCPUs (AMD EPYC).", "r²SCAN single point, 5 runs (9 atoms): from 12 s (108 k-points, spin-polarised) to 23 s (972 k-points) on 4 vCPUs (Intel Xeon), summing to 83 s.", "r²SCAN relaxation, 2 runs (9 atoms): 8 s (972 k-points, 4 steps) and 9 s (405 k-points, 5 steps) on 16 vCPUs (Intel Xeon).", "r²SCAN single point with band energies (9 atoms, 450 k-points, bands at 238 k-points): 10 s on 16 vCPUs (Intel Xeon).", "Together these used 14 vCPU-minutes."]}}